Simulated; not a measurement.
{"material": "amorphous Ga₁₂Te₈₈", "nominal_atomic_percent": {"Ga": 12.0, "Te": 88.0}, "how_its_cells_were_made": "A learned potential (a NEP) cooled 6 melts of about 100 atoms (starting temperature 1200 K) at 0.7 K/ps, under 0.3 GPa, and another, PET-MAD, annealed them. VASP, in r²SCAN+rVV10 without spin, then relaxed each glass's atoms and volume at 0 K. The melts were cooled under a load, which was chosen to bring six trial glasses near their measured densities. So fast a quench leaves more disorder than a real glass has, and the composition may really crystallise or unmix.", "cells": 6, "density": {"method": "The volume that VASP's r²SCAN+rVV10 gave after the learned potential's quench.", "known_error": "It was about 4% under the measured density in 32 chalcogenide glasses and films.", "g_per_cm3": 5.63}, "thermal_conductivity": {"method": "Calculated by the harmonic theory of Allen and Feldman, in r²SCAN+rVV10 without spin, by our plane-wave PAW DFT code. That relaxed each cell's atoms again at its volume, to 0.003 eV/Å, and found its force constants by perturbation theory, at 420 eV and Γ. They were interpolated to 4×4×4 wavevectors. The long-ranged forces of the Born charges are left out in every cell, and the levels there are smeared by 0.05 eV. A mode's diffusivity sums its couplings to the others by the heat flux, and we gave that sum's delta function a Gaussian's standard deviation of 0.26 to 0.27 meV, which is four spacings of the lower half of the modes. The modes have Bose–Einstein statistics, and the structure is frozen at every temperature. Anharmonicity, the long free paths of sound waves, any electrons' heat and a film's interfaces are left out.", "known_error": "It usually reads low, and it failed its check on changes. For about 35 chalcogenide glasses and films at room temperature, it gave a median of about 0.75 of the measured value, and 0.6 to 1.15 for eight in ten. Most bulk selenides read about 0.7, as did Ge₂Sb₂Te₅, the best-measured film, while one laboratory's films and two Te-rich glasses mostly read high. It followed the changes among bulk Ge–Ga–Se glasses, but among like tellurides it did worse than assuming none. Other temperatures are unchecked, and many such glasses soften or crystallise below 600 K.", "numerical_tests": "In tests on about ten chalcogenide cells, another k-point moved the value at 300 K by up to 4%, and the recommended 500 eV by about 1% at most. Leaving out the Born charges' forces lowered it by 2 to 6%. VASP's force constants, with our own sum, gave 7% more in one cell. Twice the atoms moved GeSe₂'s by −1 ± 3%.", "cautions": ["Some of these results are doubtful; see the notes after them."], "at_300_k_w_per_m_k": 0.134, "its_standard_error_over_the_cells": 0.002, "by_cell_at_300_k_w_per_m_k": {"1": 0.123, "2": 0.135, "3": 0.134, "4": 0.142, "5": 0.134, "6": 0.134}, "thermal_diffusivity_at_300_k_mm2_per_s": 0.118, "by_temperature_w_per_m_k": {"100 K": 0.127, "150 K": 0.131, "200 K": 0.133, "250 K": 0.133, "300 K": 0.134, "400 K": 0.134, "500 K": 0.134, "600 K": 0.134}, "notes_on_the_results": {"cautions": ["In cell 4, some interpolated modes away from Γ are imaginary, and are left out.", "Cell 6: Its response to a field was very uneven, or off by over 10% by the program's estimate, so it was run again without the field."]}}, "minimum_thermal_conductivity": {"method": "Cahill and Pohl's formula, for comparison, with the speeds of sound from Voigt's averages of VASP's r²SCAN+rVV10 elastic constants. For those a learned potential proposed how the ions follow a strain.", "known_error": "It reads high. For about 35 chalcogenides, the value at 300 K was a median 1.3 times the measured one, and 1.1 to 2.1 for eight in ten. Such cells' Young's moduli average about 14% under the measured ones, so the speeds are probably a little low.", "longitudinal_and_transverse_speeds_km_per_s": [2.2, 1.21], "at_300_k_w_per_m_k": 0.23, "at_high_temperature_w_per_m_k": 0.24}, "thermodynamics": {"method": "Our harmonic sums over the same r²SCAN+rVV10 modes of our DFT code, at constant volume.", "known_error": "They weren't checked against measurements. They leave out anharmonicity, expansion, the glass transition and the configurational entropy.", "heat_capacity_j_per_g_k": {"100 K": 0.172, "150 K": 0.189, "200 K": 0.196, "250 K": 0.2, "300 K": 0.202, "400 K": 0.204, "500 K": 0.205, "600 K": 0.205}, "vibrational_entropy_at_300_k_j_per_k_and_mole_of_atoms": 49.7, "zero_point_energy_mev_per_atom": 17.8}, "vibrations": {"method": "Our sums over the same harmonic r²SCAN+rVV10 modes and Allen–Feldman diffusivities of our DFT code, with the cells pooled. A participation ratio is 1 where all atoms share a mode's energy equally.", "known_error": "They weren't checked against measurements. In four cells of various glasses, VASP's wavenumbers agreed within about 5 cm⁻¹ (root mean square). So small a cell describes the lowest band poorly, and overstates a localised mode's participation ratio.", "columns": ["per cent of the modes", "their mean diffusivity in mm²/s", "per cent of the conductivity at 300 K", "their mean participation ratio at Γ"], "by_wavenumber_per_cm": {"0 to 20": [3.7, 0.466, 15.0, 0.41], "20 to 40": [13.0, 0.254, 28.6, 0.48], "40 to 60": [16.0, 0.177, 24.5, 0.48], "60 to 80": [17.0, 0.126, 18.5, 0.45], "80 to 100": [10.8, 0.072, 6.7, 0.3], "100 to 120": [6.5, 0.034, 1.9, 0.14], "120 to 140": [8.3, 0.033, 2.3, 0.17], "140 to 160": [7.8, 0.026, 1.7, 0.13], "160 to 180": [6.8, 0.009, 0.5, 0.08], "180 to 200": [3.9, 0.005, 0.2, 0.05], "200 to 220": [4.3, 0.005, 0.2, 0.04], "220 to 240": [1.6, 0.002, 0.0, 0.03], "240 to 260": [0.1, 0.0, 0.0, 0.02]}}, "run_times": ["r²SCAN+rVV10 relaxation, perturbation theory and Allen–Feldman sums in our DFT code, 6 runs (100 atoms): 4,451 to 5,504 s each on 16 vCPUs (AMD EPYC).", "r²SCAN+rVV10 relaxation, perturbation theory with a field and Allen–Feldman sums in our DFT code (100 atoms): 4,592 s on 16 vCPUs (AMD EPYC)."]}